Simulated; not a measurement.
{"formula": "Ca2Y2Pd3", "space_group": "R-3m", "property": "electric field gradients and quadrupole couplings", "method": {"name": "r²SCAN", "program": "our DFT code", "known_error": "In our tests on 74 crystals, 83 quadrupole couplings of various elements lay typically 10% from the measured ones, and within 25% four times in five, though small ones can be far off."}, "notes": ["The gradients are for atoms at rest. Vzz is the tensor's principal value of largest size. A coupling is the size of eQVzz/h, for the isotope's tabulated quadrupole moment Q (Stone, IAEA, INDC(NDS)-0833, 2021). A site's number counts its element's sites in the structure's order."], "caution": "Some of these results are doubtful; see the notes after them.", "structure": {"cell": {"a": 4.894, "c": 24.724}, "sites": [["Ca", "6c", 0, 0, 0.1262], ["Y", "6c", 0, 0, 0.3759], ["Pd", "3a", 0, 0, 0], ["Pd", "6c", 0, 0, 0.2583]], "relaxed_in": "r²SCAN", "starting_structure": "a calculated one from the Alexandria database"}, "values": {"sites": {"Ca": {"Vzz_1e21_V_per_m2": -1.62, "asymmetry": 0.0, "Vzz_axis": "along c (towards a neighbouring Pd)", "isotope": "43Ca", "quadrupole_coupling_size_MHz": 1.59, "highest_NQR_line_MHz": 0.341}, "Y": {"Vzz_1e21_V_per_m2": 5.34, "asymmetry": 0.0}, "Pd1": {"Vzz_1e21_V_per_m2": -0.76, "asymmetry": 0.0, "isotope": "105Pd", "quadrupole_coupling_size_MHz": 12.1, "highest_NQR_line_MHz": 3.64}, "Pd2": {"Vzz_1e21_V_per_m2": -1.02, "asymmetry": 0.0, "isotope": "105Pd", "quadrupole_coupling_size_MHz": 16.2, "highest_NQR_line_MHz": 4.87}}}, "ground_state": {"method": "r²SCAN", "program": "our DFT code", "energy_above_hull_meV_per_atom": 55, "magnetic_order": "none"}, "notes_on_the_results": {"notes": ["The gradient at Pd1 and Pd2 is what is left of large parts that cancel. In our repeats of gradients over 0.3 × 10²¹ V/m² that passed our other checks, our DFT code's and VASP's sizes differed by over a quarter at 3 of 36 sites of Pd and 12 of 55 of Pt.", "At Y, Pd1 and Pd2, a coarser mesh of k-points may change the gradient by up to a quarter, or by 0.04 × 10²¹ V/m² where it is small."]}, "run_times": {"this_property": ["Our DFT code, r²SCAN single point with electric field gradients (7 atoms, 2,704 k-points): 18 s on 16 vCPUs (AMD EPYC).", "Our DFT code, r²SCAN single point with electric field gradients (7 atoms, 1,323 k-points): 16 s on 4 vCPUs (AMD EPYC).", "Together these used 5.9 vCPU-minutes."]}}